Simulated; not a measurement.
{"formula": "PdV2O6", "space_group": "C2/c", "property": "lattice thermal conductivity", "of": {"temperature_K": 300}, "method": {"name": "the phonons' Boltzmann equation with three-phonon, four-phonon and isotope scattering, and wave-like tunnelling between branches, on forces from r²SCAN", "program": "The DFT code, phono3py 4.13 and FourPhonon 1.3, with our own scripts for the force constants", "known_error": "In our test of r²SCAN near 300 K on 44 crystals that are bonded in three dimensions, it lay typically 13% above single crystals' measured values and 50% above polycrystals', and one in ten was off by a factor of 2."}, "notes": ["The crystal is taken as perfectly ordered, and any mixing of its elements on one kind of site, as in a solid solution, would usually lower the conductivity, and greatly if their masses differ widely.", "The conductivity is a mean over directions, for the perfect lattice as it is at 0 K, whether or not that survives to this temperature.", "The force constants were fitted to the forces in 78 randomly displaced supercells, with Born charges found by perturbation theory with r²SCAN.", "The strongest bonds set the cubic forces' share, which says little of a loosely held atom.", "The carriers' medians are weighted by the heat that each mode carries, and that of the free path needn't be the product of the other two. These medians follow whichever modes still carry the heat, so more scattering can raise them.", "Branches are counted from the lowest at each wavevector.", "The phonons' mesh has 350 wavevectors, and a listed mode's share of the heat is that of all its equivalent wavevectors together. The modes nearest Γ also stand for the longer waves that the mesh misses, so their shares, and those of the lowest frequencies, depend on the mesh. The four-phonon rates are sampled at random, so the lifetime and share of a mode that is scattered mostly that way can be far off.", "Tunnelling between branches is in the conductivity, and is left out of the shares of the heat and of the medians.", "An element's sites are numbered in the order in which the structure lists them.", "Wavevectors q are in the reciprocal axes of the conventional cell."], "caution": "Some of these results are doubtful; see the notes after them.", "structure": {"cell": {"a": 10.116, "b": 8.434, "c": 5.916, "beta": 96.75}, "sites": [["Pd", "4e", 0, 0.0607, 0.25], ["V", "8f", 0.1991, 0.4038, 0.2287], ["O", "8f", 0.1351, 0.1081, 0.7385], ["O", "8f", 0.1426, 0.2191, 0.2374], ["O", "8f", 0.1453, 0.4905, 0.9598]], "relaxed_in": "r²SCAN", "starting_structure": "a calculated one from the Alexandria database"}, "values": {"conductivity_W_per_m_K": 3.8, "conductivity_by_axis_W_per_m_K": {"a": 4.6, "b": 2.8, "c": 4.3}, "principal_conductivities_W_per_m_K": [2.8, 3.4, 5.3], "isotopically_pure_conductivity_W_per_m_K": 3.9, "conductivity_in_100_nm_grains_W_per_m_K": 3.2, "conductivity_by_axis_within_one_100_nm_grain_W_per_m_K": {"a": 3.6, "b": 2.5, "c": 3.7}, "frequency_below_which_heat_is_carried_in_100_nm_grains_cm-1": {"50%": 76, "90%": 371}, "percent_of_heat_by_the_lowest_three_branches_in_100_nm_grains": 47, "lattice_thermal_diffusivity_mm2_per_s": 1.8, "isochoric_heat_capacity_MJ_per_m3_K": 2.17, "heat_carriers": {"median_free_path_nm": 9.0, "median_speed_km_per_s": 2.7, "median_lifetime_ps": 3.5, "percent_of_heat_capacity_that_carries_half_the_heat": 2.7}, "frequency_below_which_heat_is_carried_cm-1": {"50%": 63, "90%": 325}, "percent_of_heat_by_frequency_cm-1": {"0 to 100": 65, "100 to 200": 18, "200 to 300": 6, "300 to 400": 3, "400 to 500": 1, "500 to 600": 1, "600 to 700": 2, "over 700": 5}, "percent_of_heat_by_branch": {"1": 24, "2": 20, "3": 12, "4": 5, "5": 3, "6": 2, "7 to 54": 34}, "modes_that_carry_the_most_heat": [{"branch": 1, "at": "q = (0, 0, 1/7)", "equivalent_wavevectors": 2, "frequency_cm-1": 5, "speed_km_per_s": 5.3, "lifetime_ps": 35, "percent_of_heat": 5.5}, {"branch": 2, "at": "q = (0, 0, 1/7)", "equivalent_wavevectors": 2, "frequency_cm-1": 18, "speed_km_per_s": 2.7, "lifetime_ps": 38, "percent_of_heat": 1.6}, {"branch": 3, "at": "q = (1/5, 0, 0)", "equivalent_wavevectors": 2, "frequency_cm-1": 42, "speed_km_per_s": 6.2, "lifetime_ps": 9.3, "percent_of_heat": 1.5}, {"branch": 2, "at": "q = (1/5, 0, 0)", "equivalent_wavevectors": 2, "frequency_cm-1": 26, "speed_km_per_s": 4.1, "lifetime_ps": 20, "percent_of_heat": 1.5}, {"branch": 1, "at": "q = (0, 1/5, 1/7)", "equivalent_wavevectors": 4, "frequency_cm-1": 27, "speed_km_per_s": 3.3, "lifetime_ps": 13, "percent_of_heat": 1.3}, {"branch": 3, "at": "q = (1/5, 0, −1/7)", "equivalent_wavevectors": 2, "frequency_cm-1": 48, "speed_km_per_s": 5.7, "lifetime_ps": 8.2, "percent_of_heat": 1.3}, {"branch": 2, "at": "q = (0, 1/5, 1/7)", "equivalent_wavevectors": 4, "frequency_cm-1": 29, "speed_km_per_s": 3.8, "lifetime_ps": 9.7, "percent_of_heat": 1.3}, {"branch": 2, "at": "q = (1/5, 1/5, 0)", "equivalent_wavevectors": 4, "frequency_cm-1": 25, "speed_km_per_s": 2.6, "lifetime_ps": 20, "percent_of_heat": 1.2}], "heat_capacity_weighted_anharmonic_linewidth_percent_of_frequency": 2.7, "cubic_forces_at_classical_thermal_displacements_percent_of_harmonic": 15, "four_phonon_percent_of_heat_carrying_phonons_scattering": 21, "tunnelling_percent_of_conductivity": 11}, "ground_state": {"method": "r²SCAN", "program": "dft", "energy_above_hull_meV_per_atom": 21, "magnetic_order": "none"}, "notes_on_the_results": {"notes": ["The direction of the lowest principal value lies along b.", "The conductivity would be 28% higher without four-phonon scattering, and 2% lower in the relaxation-time approximation.", "Our own correction for the longest sound waves, which phono3py's mesh samples poorly, gives 10% of the conductivity.", "The grains' walls are taken to scatter every phonon. The conductivity in grains includes 0.43 W/(m K) of tunnelling, which was calculated again with the walls' scattering added to the modes' widths. The values by axis within one grain include tunnelling.", "Tunnelling isn't calculated again for the mean values without four-phonon scattering and with one isotope of each element, but is held at 0.42 W/(m K).", "By the fitted force constants, the lowest optical mode at Γ is 43 cm⁻¹, moving the atoms mostly along a, with 45% of its kinetic energy on O (35% on O2), 39% on Pd and 16% on V; and the lowest mode of the waves that double the cell, at the zone-boundary point q = (1, 0, 0), is 21 cm⁻¹, with 56% of its kinetic energy on O (29% on O2 and 19% on O3) and 44% on V. Under 40 cm⁻¹ the fit can be off by tens of cm⁻¹, and can hide a weak instability. A mode can be low because its atoms are heavy, so these shares needn't show which atom is held most loosely.", "In its harmonic spectrum, by frozen waves, a mode at Γ or on the zone's boundary is too soft, beside the calculation's noise, to be sure of its frequency or that it's real.", "The remaining notes are on the crystal's structure and ground state.", "Learned potentials relaxed some other structures of this formula and put them higher, and DFT didn't calculate them, so one may still be lower.", "In our tests on compounds of Rh, Ir, Pd, Pt or Au with oxygen or a halogen, so narrow a gap in r²SCAN was typically 45 to 65% narrower than HSE06's, which may itself be too wide."]}, "run_times": {"this_property": ["Drawing of randomly displaced supercells: 2 s on 4 vCPUs (AMD EPYC).", "r²SCAN single point, 82 runs: from 10 s (54 atoms, 2×2×2 k-mesh) to 31 s (90 atoms, 12 k-points) on 16 vCPUs (AMD EPYC), summing to 24 min.", "r²SCAN DFPT permittivity and Born charges with their ground state (18 atoms, 180 k-points, further k-points of its own for the field's response): 75 s on 16 vCPUs (AMD EPYC).", "phono3py and FourPhonon, phonon Boltzmann transport with three-phonon scattering and randomly sampled four-phonon processes, after a fit of force constants to given forces (18 atoms, 350 three-phonon q-points): 5.1 min on 16 vCPUs (AMD EPYC).", "Together these used 8.0 vCPU-hours."]}}